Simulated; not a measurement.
{"formula": "La12Cu5Ga", "space_group": "Immm", "property": "orbital make-up of the electronic states", "method": {"name": "r²SCAN, with Löwdin's projections of the states", "program": "our DFT code", "known_error": "In our tests on 61 crystals, our DFT code and VASP agreed within 0.05 eV on a centre and 1 point on a share nine times in ten, but another choice of orbitals often changes a share by 10 to 60% of itself, and typically moves a centre by 0.1 eV, or by 0.3 for an early metal's d and 0.7 for a metal's p."}, "notes": ["Our DFT code projects the states on free atoms' orbitals, made orthogonal by Löwdin's method, and our own script averages over energy, so counts and shares are approximate.", "A shell's centre is the mean energy of the middle 80% of its filled states, over all its element's atoms, and its marks are the means around their 10% and 90% points. Its count includes its share of the bonds, so a formally empty shell has one too.", "Energies are from the Fermi level, and states are counted down to −12 eV, or −17 for La 5d, Ga 4s and Ga 4p. A shell may have gaps between its marks, so its centre is a mean and needn't be a level. Weight in a distant band can pull a mark far out, and the centre too.", "Densities of states are of both spins, and are converged to about 5%, except beside narrow peaks and in dips. Those at the Fermi level are averaged over about 0.1 eV, so beside a steep edge they take in its tail.", "The rest of the states lies in shells that aren't named, such as most elements' outer s, or in no orbital, as between the atoms. Most metals' empty p shells aren't projected on, so their neighbours' counts and shares take in part of that weight.", "The d shell of La is wide enough to take in part of the neighbours' states, so its weight in the filled states and at the Fermi level can be too high.", "The f shell of La is empty in the free atom, so its count is mixed in from other states, and its weight in the filled states and at the Fermi level depends much on the projection."], "values": {"filled_shells": {"La 5d": {"electrons_per_atom": 2.3, "centre_eV": -1.33, "lower_mark_eV": -3.6, "upper_mark_eV": -0.2}, "La 4f": {"electrons_per_atom": 0.1, "centre_eV": -1.12, "lower_mark_eV": -3.4, "upper_mark_eV": -0.1}, "Cu 3d": {"electrons_per_atom": 9.7, "centre_eV": -3.3, "lower_mark_eV": -3.7, "upper_mark_eV": -2.9}, "Ga 4s": {"electrons_per_atom": 1.2, "centre_eV": -5.9, "lower_mark_eV": -6.0, "upper_mark_eV": -4.6}, "Ga 4p": {"electrons_per_atom": 2.1, "centre_eV": -1.35, "lower_mark_eV": -2.1, "upper_mark_eV": -0.4}}, "states_at_the_fermi_level_per_eV_per_atom": 1.29, "mean_states_per_eV_per_atom_in_ranges_from_the_fermi_level": {"−1.5 to 0 eV": 0.93, "−0.3 to 0 eV": 1.07, "0 to 0.3 eV": 1.31, "0 to 1.5 eV": 1.5}, "shares_at_the_fermi_level_percent": {"La 5d": 73, "La 4f": 8, "Cu 3d": 3, "Ga 4p": 2, "the rest": 14}, "states_at_the_fermi_level_per_eV_per_atom_of_its_element": {"La 5d": 1.42, "La 4f": 0.15, "Cu 3d": 0.13, "Ga 4s": 0.055, "Ga 4p": 0.45}}, "structure": {"cell": {"a": 9.782, "b": 10.33, "c": 10.439}, "sites": [["La", "8l", 0, 0.1842, 0.2442], ["La", "8m", 0.3022, 0, 0.3322], ["La", "8n", 0.273, 0.1684, 0], ["Cu", "2a", 0, 0, 0], ["Cu", "4g", 0, 0.3483, 0], ["Cu", "4j", 0.5, 0, 0.1208], ["Ga", "2c", 0.5, 0.5, 0]], "relaxed_in": "r²SCAN", "starting_structure": "a calculated one from the Alexandria database"}, "ground_state": {"method": "r²SCAN", "program": "our DFT code", "energy_above_hull_meV_per_atom": 46, "magnetic_order": "none"}, "notes_on_the_results": {"notes": ["Within 1.5 eV of the Fermi level the density of states, per eV and atom and averaged over about 0.1 eV, is highest (1.93) at the upper end of that range. Within 1.5 eV of the Fermi level it is lowest (0.74) at the lower end of that range."]}, "run_times": {"this_property": ["Our DFT code, r²SCAN single point with density of states (18 atoms, 5×5×5 k-mesh, 10×10×10 k-mesh for the density of states): 6.3 min on 16 vCPUs (Intel Xeon)."]}}